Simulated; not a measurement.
{"formula": "AlTi2O4", "space_group": "I-4", "property": "magnetic ground state among collinear orders", "method": {"name": "r²SCAN+U (U = 1.4 eV on Ti)", "program": "dft", "known_error": "On oxides and halides with a U in our tests, it told rightly whether a magnet has a net moment or is an antiferromagnet in 158 of 184, missed measured ordered moments by 0.3 μB on average, and gave an order to 10 of 11 that really have none. Its competing phases and elements may have used one too. Put on one zero, their energies agreed within 0.13 meV per atom in nine of ten, but about one magnetic run in fifty ended in another state."}, "notes": ["The moments are spins alone, and a site's is that within a sphere whose radius is about 0.4 of its atom's shortest bond.", "A U can give moments to a compound with one d electron that really has none, as it does the metal SrVO₃, and VO₂, whose ions really pair.", "With a U, an order of the d orbitals can distort a crystal far more than it really does."], "caution": "Some of these results are doubtful; see the notes after them.", "structure": {"cell": {"a": 5.915, "c": 8.44}, "sites": [["Al", "2a", 0, 0, 0], ["Al", "2c", 0, 0.5, 0.25], ["Ti", "8g", 0.0006, 0.2431, 0.6255], ["O", "8g", 0.0073, 0.2463, 0.8763], ["O", "8g", 0.0078, 0.7417, 0.3744]], "relaxed_in": "r²SCAN+U (U = 1.4 eV on Ti)", "starting_structure": "a calculated one from the Open Quantum Materials Database"}, "values": {"magnetic_order": "antiferromagnetic", "kind_of_order_is_decided_in_this_method": true, "net_moment_μB_per_formula_unit": 0.0, "site_moments_μB": {"Ti": [0.94, -0.94, 0.9, -0.9]}, "list_of_orders": [{"order": "spins opposed in 2/3 of the Ti–Ti pairs at 2.97 Å, all at 5.14 Å and none at 5.15 Å", "energy_meV_per_magnetic_atom": -17.3}, {"order": "the ground state's order (spins opposed in 2/3 of the Ti–Ti pairs at 2.97 Å, 1/4 at 5.14 Å and half at 5.15 Å)", "energy_meV_per_magnetic_atom": -17.2}, {"order": "spins opposed in 1/3 of the Ti–Ti pairs at 2.97 Å, half at 5.14 Å and all at 5.15 Å", "energy_meV_per_magnetic_atom": -14.8}, {"order": "spins opposed in 1/3 of the Ti–Ti pairs at 2.97 Å, 3/4 at 5.14 Å and half at 5.15 Å", "energy_meV_per_magnetic_atom": -9.2}, {"order": "parallel spins", "energy_meV_per_magnetic_atom": 0}]}, "ground_state": {"method": "r²SCAN+U", "program": "dft", "energy_above_hull_meV_per_atom": 12}, "notes_on_the_results": {"notes": ["By their coarse meshes of k-points, the list's energies can be several meV off.", "In a separate calculation of its elastic constants at 0 K, a strain lowered the structure's energy, so it came out mechanically unstable. These values are for it undistorted.", "The crystal's structure is within 0.1 Å of space group Fd-3m.", "The crystal's relaxation began in space group Fd-3m with 14 atoms in the primitive cell, and didn't keep that symmetry.", "Learned potentials relaxed some other structures of this formula and put them higher, and DFT didn't calculate them, so one may still be lower.", "The lowest calculated mixture of competing phases rests on the fitted energy of Ti, with which that metal's compounds are usually off by 0.1 eV for each of its atoms, and seldom by over 0.3. Alloys and other metal-rich compounds of Ti are left out in r²SCAN+U, and one of them might lower the mixture.", "Spins are parallel out to 2.88 Å, and opposed in all of the Ti–Ti pairs at 2.94 Å and in half at 3.01 Å.", "This is the lowest state found from nine collinear starts. The list's distances and energies, per Ti, are from rougher runs with fewer k-points, on the structure relaxed from parallel spins. With the two compared states relaxed and with the full k-points, this state lies 30 meV per Ti below parallel spins. The order that is lowest in the list has no final run to set against this one, so the pattern of the opposed spins is in doubt. The list leaves out further states, from +1.1 up. In the list, the states at −17.3, −14.8 and 0 are metals.", "The electrons with a U may settle in several states, and this is the lowest that a search found in this cell. The orbitals with a U have less symmetry than the starting structure, and the atoms were free to follow. A run that starts from free atoms' orbitals, with high parallel spins, ends instead in another insulating state. That lies 11 meV per atom above the lowest state that a search of the orbitals finds, with both on a starting guess that a learned potential had relaxed and DFT hadn't."]}}